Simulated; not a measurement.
{"formula": "Y2Cu2O2SeS", "space_group": "P4mm", "property": "lattice thermal conductivity", "of": {"temperature_K": 300}, "method": {"name": "the phonons' Boltzmann equation with three-phonon, four-phonon and isotope scattering, and wave-like tunnelling between branches, on forces from r²SCAN", "program": "The DFT code, phono3py 4.13 and FourPhonon 1.3, with our own scripts for the force constants", "known_error": "In our tests near 300 K, some in PBEsol, crystals that were too anharmonic for this method or had imaginary modes came out at 0.3 to 4 times the measured value."}, "notes": ["Se and S are ordered here on sites with like surroundings, over which a real sample may mix them at random. The conductivity is the ordered model's. Scattering by disorder is left out, so the disordered alloy's may be several times lower, above all where it mixes unlike masses.", "An element's sites are numbered in the order in which the structure lists them.", "Wavevectors q are in the reciprocal axes of the conventional cell.", "The remaining notes are on the crystal's structure and ground state.", "r²SCAN puts Cu's and Ag's filled d levels too high, so such a compound's gap is typically 0.6 to 1.1 eV too narrow, and can close."], "caution": "Some of these results are doubtful; see the notes after them.", "values": {"conductivity_W_per_m_K": null}, "structure": {"cell": {"a": 3.842, "c": 8.544}, "sites": [["Y", "1a", 0, 0, 0], ["Y", "1b", 0.5, 0.5, 0.2635], ["Cu", "2c", 0.5, 0, 0.6544], ["O", "2c", 0.5, 0, 0.1316], ["Se", "1a", 0, 0, 0.46], ["S", "1b", 0.5, 0.5, 0.8146]], "relaxed_in": "r²SCAN", "starting_structure": "a calculated one from the Open Quantum Materials Database"}, "ground_state": {"method": "r²SCAN", "program": "dft", "energy_above_hull_meV_per_atom": 42, "magnetic_order": "none"}, "notes_on_the_results": {"notes": ["The conductivity isn't settled, since at 300 K the calculated widths of its phonons are on average 9.1% of their frequencies, and we trust this perturbation theory only up to 8%. Without four-phonon scattering, whose calculated rates are unsure once they are so high, the mean width would be 5.5%. The fitted force constants give no imaginary phonon.", "The solution itself came to 2.27 W/(m K), as a mean over directions. That and the figures below may be far off, and count as no values. In our tests, crystals that were too anharmonic mostly came out at 0.4 to 0.9 times their measured conductivities, but CuI at 4 times. The force constants were fitted to the forces in 140 randomly displaced supercells, with Born charges found by perturbation theory with r²SCAN.", "By direction, the solution came to 3.05 W/(m K) in the plane of a and b, and 0.70 along c.", "The heat capacity is 2.32 MJ/(m³ K). In displacements as large as classical thermal motion's, the cubic forces are 18% of the harmonic ones. The strongest bonds set that figure, which says little of a loosely held atom. Over all the modes, most of which carry little heat, the phonons' widths are on average 9.1% of their frequencies, and would be 5.5% without four-phonon scattering. Four-phonon collisions make 14% of the scattering of those that carry the heat.", "Half of the heat is carried by phonons below 382 cm⁻¹, and nine tenths below 503, in a spectrum that reaches 610 and whose widest gap runs from 279 to 342. Half is carried by free paths of over 3.5 nm, in modes that hold 5.4% of the heat capacity. Half is carried by phonons that are faster than 3.0 km/s, and half by those that live longer than 1.00 ps. These medians follow whichever modes still carry the heat, so more scattering can raise them. Those figures are of the mean over directions. In the worst one, half of the heat is carried by modes that hold 0.06% of the heat capacity, and the carriers' velocities have a median component that way of 2.0 km/s, and their lifetimes a median of 8.9 ps. In the best, those are 4.4%, 2.5 km/s and 0.94 ps.", "By frequency, in steps of 100 cm⁻¹ from zero, the shares of the heat are 24, 14, 6, 11, 34 and 11%. By branch, counted from the lowest at each wavevector, the first 6 carry 5, 8, 7, 1, 1 and 1%, and the other 18 together 77%.", "These are the 8 modes with the largest shares of the heat on this mesh of 1,183 wavevectors, each with its number of equivalent wavevectors, its frequency, speed and lifetime, and their joint share: branch 3 at q = (0, 0, 1/7), ×2, 25 cm⁻¹, 4.5 km/s, 32 ps, 2.6%; branch 2 at q = (1/13, 0, 1/7), ×8, 22 cm⁻¹, 2.5 km/s, 15 ps, 1.6%; branch 3 at q = (1/13, 0, 0), ×4, 37 cm⁻¹, 4.7 km/s, 5.5 ps, 1.3%; branch 3 at q = (1/13, 0, 1/7), ×8, 42 cm⁻¹, 4.1 km/s, 3.9 ps, 1.1%; branch 21 at q = (1/13, 0, 1/7), ×8, 433 cm⁻¹, 9.6 km/s, 1.1 ps, 0.8%; branch 21 at q = (2/13, 1/13, 3/7), ×16, 469 cm⁻¹, 6.4 km/s, 1.1 ps, 0.7%; branch 2 at q = (1/13, 1/13, 0), ×4, 31 cm⁻¹, 2.9 km/s, 9.1 ps, 0.7%; branch 2 at q = (1/13, 1/13, 1/7), ×8, 32 cm⁻¹, 2.7 km/s, 6.0 ps, 0.7%. The modes nearest Γ also stand for the longer waves that the mesh misses, so their shares, and those of the lowest frequencies, depend on the mesh.", "It would be 21% higher without four-phonon scattering, the same with one isotope of each element, and 3% lower by relaxation times, which treat every collision as resisting the flow. Tunnelling between modes gives 10% of it, or 0.23 W/(m K), which is left out of the shares of the heat above. Our own correction for the longest sound waves, which phono3py's mesh samples poorly, gives 4% of the conductivity. In grains of 100 nm, whose walls scatter every phonon, it is 2.12 W/(m K), or 93% as much. That includes 0.23 W/(m K) of tunnelling, which was calculated again with the walls' scattering added to the modes' widths. Of the heat in those grains, tunnelling aside, half is carried below 387 cm⁻¹ and nine tenths below 503, and the lowest three branches carry 16%. With tunnelling, the conductivity within such a grain is 2.92 W/(m K) along a, 2.92 along b and 0.53 along c. Tunnelling isn't calculated again for the mean values without four-phonon scattering and with one isotope of each element, but is held at 0.23 W/(m K).", "By the fitted force constants, the lowest optical mode at Γ is 55 cm⁻¹, moving the atoms mostly perpendicular to c, with 51% of its kinetic energy on Cu and 40% on Y (22% on Y1 and 18% on Y2); and the lowest mode of the waves that double the cell, at Z, is 34 cm⁻¹, moving the atoms mostly perpendicular to c, with 54% of its kinetic energy on Y (28% on Y1 and 26% on Y2), 20% on Cu and 17% on Se. Under 40 cm⁻¹ the fit can be off by tens of cm⁻¹, and can hide a weak instability. A mode can be low because its atoms are heavy, so these shares needn't show which atom is held most loosely.", "At 300 K its phonons are strongly damped. Heat then also shifts their frequencies, which is left out, and can change the value by a third or more.", "A separate calculation of its harmonic spectrum, by frozen waves, found no imaginary mode at its own wavevectors."]}, "run_times": {"this_property": ["Drawing of randomly displaced supercells: 2 s on 4 vCPUs (AMD EPYC).", "r²SCAN single point, 128 runs: from 14 s (24 atoms, 12 k-points) to 37 s (40 atoms, 10 k-points) on 4 vCPUs (AMD EPYC), summing to 53 min.", "r²SCAN single point, 16 runs: from 8 s (40 atoms, 12 k-points) to 20 s (40 atoms, 3×3×3 k-mesh) on 16 vCPUs (AMD EPYC), summing to 3.3 min.", "r²SCAN DFPT permittivity and Born charges with their ground state (8 atoms, 128 k-points, further k-points of its own for the field's response): 72 s on 4 vCPUs (AMD EPYC).", "phono3py and FourPhonon, phonon Boltzmann transport with three-phonon scattering and randomly sampled four-phonon processes, after a fit of force constants to given forces (8 atoms, 1,183 three-phonon q-points): 2.4 min on 16 vCPUs (AMD EPYC).", "Together these used 5.1 vCPU-hours."]}}